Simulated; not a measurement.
{"property": "binding energies and charge levels of a defect pair", "host": "wurtzite AlN", "formula": "AlN", "space_group": "P6_3mc", "defect": "C on a site of N next to Y on a site of Al", "symbol": "C_N–Y_Al", "method": "The defects' values and the gaps are calculated by DFT, and not measured. The main ones are the hybrid HSE06's, with PBE0's and r²SCAN's beside them where those were obtained. The program is the DFT code, a plane-wave PAW code, at 420 eV, with one mean-value k-point in each supercell. In every functional the cell is held at r²SCAN's lattice, and the host's sites and the distances between them are r²SCAN's. At each charge r²SCAN relaxed many starts in the small cell (sites, bonds made or broken, spins and random moves), and the best of those in the main cell. HSE06 then relaxed the best few at the charges that might be stable, with further starts where a carrier might settle on one atom. PBE0, whose gap is wider, relaxed HSE06's lowest states again. Charged cells have Kumagai and Oba's correction (Phys. Rev. B 89, 195205), by our own code, with the static permittivity. Band edges are the perfect crystal's in the same functional, a hybrid's from a coarse mesh plus r²SCAN's change to a fine one, and they aren't shifted to the measured gap. As a check of the size, r²SCAN's lowest structures were relaxed again in the large cell. There is no spin–orbit coupling, dispersion term or vibrational energy. Each run's spin is collinear and fixed. Open shells with no net spin were tried only on dangling bonds in a covalent crystal, or where some moments had turned over by themselves. Holes on separate anions were mostly tried only with parallel spins, so their net spin is undecided.", "known_error": "Against 60 measured levels of pairs, most of them in Si and none a deep one in an oxide, this method's HSE06 missed by 0.09 eV on average and by at most 0.42, so close levels or spins may be in the wrong order, and 14 of the 60 came out metastable or at or beyond a band's edge. Against 18 measured binding energies HSE06 missed by 0.21 eV on average and by at most 0.74, nearly always binding too strongly. Other functionals' values weren't checked against measurements. Levels in wide-gap oxides and nitrides are probably less sure, since they move with the share of exact exchange. The large cell moved about 95% of r²SCAN's levels and bindings by 0.09 eV or less, though it tends to move a layered host's further. Searching 61 defects again, with three times the random moves, found a lower state in HSE06 for 5 of them, by 0.2 to 0.5 eV, and at 7 of 183 stable charges.", "definitions": "The two parts are nearest neighbours of their kinds of site, and an interstitial lies beside its partner or on an atom beside it. A binding energy is the separate parts' energy less the pair's, so it's positive where they attract. At a fixed charge the parts share it in the cheapest way that their counted states allow, which may leave a hole (h⁺) or an electron (e⁻) to the crystal. At a given Fermi level each has its own stable charge, and electrons come and go at that level. A neutral defect is the lowest of its neutral state and its charged ones with their carriers given to the crystal, at the band's edge or self-trapped. Each charge has the lowest sites, shape and spin that were found for it, so a level may join states on unlike sites. Levels are thermodynamic. Stable charges, structures and unlabelled values are HSE06's. A level at or just beyond an edge is of a localised state, and may lie inside the real gap, above all where HSE06's is too narrow. Another functional's values are for the same charges, from its own valence band, and may lie outside its own gap. They're left out where no such state was obtained in it, or its lowest isn't counted. A state isn't counted if a carrier has over 30% of its weight spread on the far half of the atoms, so shallow, hydrogen-like levels are missing, and such a donor or acceptor shows as charged across the gap. Nor is one in which the host breaks down at an extreme charge, by joining its anions with more holes than the parts bring or by further atoms leaving their sites, though most that have a milder charge's shape do count, as do most pairs with v_O at +2. Such states weren't searched in full. A state's energy is its cell's less the perfect cell's, with its electrons exchanged at the valence band's top and no reservoir for its atoms. Its nearest atoms are in Å from its middle. An atom's moment is the spin in its share of the cell, which can be a neighbour's dangling bond's. A small v is a vacancy.", "notes_with_values_in_HSE06_unless_they_name_another_method": ["Some of these results are doubtful; see the notes after them."], "band_gap_eV": {"HSE06": 5.6, "PBE0": 6.32, "r2SCAN": 4.88}, "binding_energies": {"at_fixed_charge": [{"reaction": "C_N(+4) + Y_Al(0) → C_N–Y_Al(+4)", "binding_eV": {"HSE06": 1.39, "PBE0": 1.38, "r2SCAN": 1.4, "r2SCAN_in_the_large_cell": 1.56}}, {"reaction": "C_N(+3) + Y_Al(0) → C_N–Y_Al(+3)", "binding_eV": {"HSE06": 1.45, "PBE0": 1.44, "r2SCAN": 1.5, "r2SCAN_in_the_large_cell": 1.66}}, {"reaction": "C_N(0) + Y_Al(0) → C_N–Y_Al(0)", "binding_eV": {"HSE06": 0.63, "PBE0": 0.63, "r2SCAN": 0.62, "r2SCAN_in_the_large_cell": 0.63}}, {"reaction": "C_N(-1) + Y_Al(0) → C_N–Y_Al(-1)", "binding_eV": {"HSE06": -0.17, "PBE0": -0.17, "r2SCAN": -0.16, "r2SCAN_in_the_large_cell": -0.15}}], "by_fermi_level_in_HSE06": [{"fermi_level": "the valence band's top", "reaction": "C_N(+5) + Y_Al(+1) + 2 e⁻ → C_N–Y_Al(+4)", "binding_eV": {"HSE06": 1.16}}, {"fermi_level": "mid-gap", "reaction": "C_N(-1) + Y_Al(0) → C_N–Y_Al(-1)", "binding_eV": {"HSE06": -0.17}}, {"fermi_level": "the conduction band's bottom", "reaction": "C_N(-1) + Y_Al(0) → C_N–Y_Al(-1)", "binding_eV": {"HSE06": -0.17}}], "between_neutral_defects_in_HSE06": {"binding_eV": {"HSE06": 0.63}, "with_their_carriers_in_the_crystal": []}, "further_apart_in_r2SCAN": {"charge": -1, "about": "Some pairings beyond nearest neighbours, on the nearest pair's kinds of site, each relaxed once at its spin, with no search. A negative energy means that it's bound more strongly.", "pairings": [{"sites_apart_Å": 3.08, "energy_above_the_nearest_pair_eV": {"r2SCAN": -0.79}}, {"sites_apart_Å": 3.64, "energy_above_the_nearest_pair_eV": {"r2SCAN": -0.37}}, {"sites_apart_Å": 3.64, "energy_above_the_nearest_pair_eV": {"r2SCAN": -0.27}}, {"sites_apart_Å": 4.37, "energy_above_the_nearest_pair_eV": {"r2SCAN": -0.12}}, {"sites_apart_Å": 4.37, "energy_above_the_nearest_pair_eV": {"r2SCAN": -0.11}}, {"sites_apart_Å": 4.37, "energy_above_the_nearest_pair_eV": {"r2SCAN": -0.1}}]}}, "stable_charges_in_HSE06": [4, 3, 0, -1], "charge_transition_levels": [{"transition": "(+4/+3)", "above_valence_band_eV": {"HSE06": 0.37, "PBE0": 0.75, "r2SCAN": -0.23, "r2SCAN_in_the_large_cell": -0.25}, "below_conduction_band_in_HSE06_eV": 5.22}, {"transition": "(+3/0)", "above_valence_band_eV": {"HSE06": 0.63, "PBE0": 1.0, "r2SCAN": -0.01, "r2SCAN_in_the_large_cell": 0.02}, "below_conduction_band_in_HSE06_eV": 4.97}, {"transition": "(0/-1)", "above_valence_band_eV": {"HSE06": 2.48, "PBE0": 2.86, "r2SCAN": 2.0, "r2SCAN_in_the_large_cell": 2.0}, "below_conduction_band_in_HSE06_eV": 3.12}], "levels_of_metastable_charges_between": [{"transition": "(+3/+2)", "above_valence_band_eV": {"HSE06": 0.71, "r2SCAN": 0.08}, "below_conduction_band_in_HSE06_eV": 4.89}, {"transition": "(+2/+1)", "above_valence_band_eV": {"HSE06": 0.62, "r2SCAN": -0.22}, "below_conduction_band_in_HSE06_eV": 4.97}, {"transition": "(+1/0)", "above_valence_band_eV": {"HSE06": 0.55, "r2SCAN": 0.1}, "below_conduction_band_in_HSE06_eV": 5.05}], "parts_alone": {"C_N": {"stable_charges_in_HSE06": [5, 4, 1, 0, -1], "charge_transition_levels": [{"transition": "(+5/+4)", "above_valence_band_eV": {"HSE06": 0.11, "PBE0": 0.48, "r2SCAN": -0.63, "r2SCAN_in_the_large_cell": -0.66}, "below_conduction_band_in_HSE06_eV": 5.49}, {"transition": "(+4/+1)", "above_valence_band_eV": {"HSE06": 0.26, "PBE0": 0.64, "r2SCAN": -0.43, "r2SCAN_in_the_large_cell": -0.46}, "below_conduction_band_in_HSE06_eV": 5.33}, {"transition": "(+1/0)", "above_valence_band_eV": {"HSE06": 0.71, "PBE0": 1.08, "r2SCAN": 0.24, "r2SCAN_in_the_large_cell": 0.24}, "below_conduction_band_in_HSE06_eV": 4.89}, {"transition": "(0/-1)", "above_valence_band_eV": {"HSE06": 1.69, "PBE0": 2.06, "r2SCAN": 1.22, "r2SCAN_in_the_large_cell": 1.22}, "below_conduction_band_in_HSE06_eV": 3.91}], "levels_of_metastable_charges_between": [{"transition": "(+4/+3)", "above_valence_band_eV": {"HSE06": 0.43, "PBE0": 0.81, "r2SCAN": -0.13, "r2SCAN_in_the_large_cell": -0.15}, "below_conduction_band_in_HSE06_eV": 5.16}, {"transition": "(+3/+2)", "above_valence_band_eV": {"HSE06": 0.47, "PBE0": 0.85, "r2SCAN": -0.67, "r2SCAN_in_the_large_cell": -0.75}, "below_conduction_band_in_HSE06_eV": 5.12}]}, "Y_Al": {"stable_charges_in_HSE06": [1, 0], "charge_transition_levels": [{"transition": "(+1/0)", "above_valence_band_eV": {"HSE06": 0.12, "PBE0": 0.48, "r2SCAN": -0.23, "r2SCAN_in_the_large_cell": -0.25}, "below_conduction_band_in_HSE06_eV": 5.48}], "levels_at_or_just_beyond_an_edge_in_HSE06": [{"transition": "(0/-1)", "above_valence_band_eV": {"HSE06": 5.86, "PBE0": 6.24, "r2SCAN": 5.24, "r2SCAN_in_the_large_cell": 5.26}, "below_conduction_band_in_HSE06_eV": -0.26, "below_conduction_band_in_PBE0_eV": 0.08}]}}, "states": [{"method": "HSE06", "charge": 7, "stable_for_fermi_levels_eV": null, "net_spin_μB": 0, "structure": "One C lies between the sites, with 3 N at 1.36 to 1.38 Å and 3 Al at 2.19 to 2.23 Å. One Y lies 0.61 Å from a 4-fold site of Al, with 4 N at 2.11 to 2.57 Å. A 4-fold site of N is empty, 4.21 Å from the C and 1.40 Å from the Y. Those two atoms are 3.05 Å apart. Of the host's other atoms, these have drawn together: Al–Al from 3.07 to 2.57 Å, Al–N from 3.08 to 2.06 Å and Al–Al from 3.07 to 2.57 Å. Of the host's other atoms, these have drawn apart: Al–N from 1.89 to 2.63 Å and N–Al from 1.89 to 2.58 Å.", "energy_eV": {"HSE06": -3175.941}, "of_which_Kumagai_Oba_correction_eV": 9.725}, {"method": "HSE06", "charge": 6, "stable_for_fermi_levels_eV": null, "net_spin_μB": 1, "structure": "One C lies between the sites, with 3 N at 1.35 to 1.39 Å and 3 Al at 2.20 to 2.21 Å. One Y lies 0.52 Å from a 4-fold site of Al, with 4 N at 2.12 to 2.58 Å. A 4-fold site of N is empty, 4.26 Å from the C and 1.50 Å from the Y. Those two atoms are 3.00 Å apart. Of the host's other atoms, these have drawn together: Al–N from 3.08 to 2.13 Å. Of the host's other atoms, these have drawn apart: Al–N from 1.89 to 2.59 Å, N–Al from 1.89 to 2.52 Å and Al–N from 1.89 to 2.57 Å. Its largest moments, in μB, are 0.24 on Al, 0.22 on Al and 0.21 on Y.", "energy_eV": {"HSE06": -3176.304}, "of_which_Kumagai_Oba_correction_eV": 7.291}, {"method": "HSE06", "charge": 5, "stable_for_fermi_levels_eV": null, "net_spin_μB": 0, "structure": "One Y lies 0.37 Å from a 4-fold site of Al, with 4 N at 2.14 to 2.89 Å and 1 C at 2.72 Å. One C lies between the sites, with 2 N at 1.36 to 1.37 Å and 2 Al at 1.92 to 2.25 Å. A 4-fold site of N is empty, 1.53 Å from the Y and 1.87 Å from the C. Those two atoms are 2.72 Å apart. Of the host's other atoms, these have drawn together: Al–Al from 3.07 to 2.57 Å, Al–N from 3.08 to 2.02 Å and Al–N from 3.08 to 2.13 Å. Of the host's other atoms, these have drawn apart: Al–N from 1.90 to 3.07 Å.", "energy_eV": {"HSE06": -3176.481}, "of_which_Kumagai_Oba_correction_eV": 5.38}, {"method": "HSE06", "charge": 4, "stable_for_fermi_levels_eV": [0.0, 0.37], "net_spin_μB": 1, "structure": "One Y lies 0.36 Å from a 4-fold site of Al, with 4 N at 2.14 to 2.90 Å and 1 C at 2.51 Å. One C lies between the sites, with 2 N at 1.43 to 1.54 Å, 2 Al at 1.92 to 2.22 Å and 1 Y at 2.51 Å. A 4-fold site of N is empty, 1.54 Å from the Y and 1.71 Å from the C. Those two atoms are 2.51 Å apart. Of the host's other atoms, these have drawn together: N–Al from 3.08 to 2.06 Å and Al–N from 3.08 to 2.17 Å. Of the host's other atoms, these have drawn apart: Al–N from 1.90 to 3.05 Å. Its largest moments, in μB, are 0.56 on C and 0.10 on N.", "energy_eV": {"HSE06": -3176.657}, "of_which_Kumagai_Oba_correction_eV": 3.416, "nearest_atoms": ["Y -1.16 0.09 0.50", "C 1.03 0.58 -0.62", "N 1.59 0.30 -1.91", "N 1.59 1.88 -0.02", "Al 2.07 0.22 0.95", "N -1.44 2.17 0.05", "N -3.08 -0.76 0.03", "N -1.38 0.22 2.71", "Al 1.70 2.20 -1.97", "Al 0.17 -2.93 0.86", "Al 0.12 -0.66 -2.60", "Al 1.71 0.26 -4.95"], "next_state_found": {"method": "HSE06", "higher_by_eV": {"HSE06": 0.09}, "net_spin_μB": 1, "structure": "One C lies between the sites, with 1 N at 1.27 Å, 2 Al at 2.09 to 2.15 Å and 1 Y at 2.54 Å. One Y lies 0.36 Å from a 4-fold site of Al, with 4 N at 2.14 to 2.96 Å and 1 C at 2.54 Å. A 4-fold site of N is empty, 1.35 Å from the C and 1.54 Å from the Y. Those two atoms are 2.54 Å apart. Of the host's other atoms, these have drawn together: Al–N from 3.08 to 2.17 Å, Al–Al from 3.07 to 2.55 Å, Al–Al from 3.07 to 2.54 Å and Al–N from 3.08 to 2.01 Å. Of the host's other atoms, these have drawn apart: Al–N from 1.90 to 3.05 Å. Its largest moments, in μB, are 0.51 on C and 0.16 on N."}}, {"method": "HSE06", "charge": 3, "stable_for_fermi_levels_eV": [0.37, 0.63], "net_spin_μB": 0, "structure": "One C lies between the sites, with 1 N at 1.36 Å, 2 Al at 2.00 to 2.01 Å and 1 Y at 2.43 Å. One Y lies 0.35 Å from a 4-fold site of Al, with 4 N at 2.15 to 2.95 Å and 1 C at 2.43 Å. A 4-fold site of N is empty, 1.18 Å from the C and 1.56 Å from the Y. Those two atoms are 2.43 Å apart. Of the host's other atoms, these have drawn together: Al–N from 3.08 to 2.28 Å and Al–N from 3.08 to 2.27 Å. Of the host's other atoms, these have drawn apart: Al–N from 1.90 to 3.04 Å.", "energy_eV": {"HSE06": -3176.283}, "of_which_Kumagai_Oba_correction_eV": 2.153, "nearest_atoms": ["C -0.93 -0.01 -0.70", "Y 1.12 0.38 0.55", "N -1.59 0.40 -1.82", "Al -0.04 -0.48 -2.42", "Al -2.05 0.69 0.82", "N 1.32 2.46 0.08", "N 3.04 -0.46 0.07", "N 1.33 0.51 2.75", "Al -0.22 -2.55 0.83", "Al -1.74 0.53 -4.85"], "next_state_found": {"method": "HSE06", "higher_by_eV": {"HSE06": 0.18}, "net_spin_μB": 2, "structure": "One C lies between the sites, with 1 N at 1.38 Å, 2 Al at 2.04 to 2.12 Å and 1 Y at 2.41 Å. One Y lies 0.34 Å from a 4-fold site of Al, with 4 N at 2.15 to 2.96 Å and 1 C at 2.41 Å. A 4-fold site of N is empty, 1.17 Å from the C and 1.57 Å from the Y. Those two atoms are 2.41 Å apart. Of the host's other atoms, these have drawn together: Al–N from 3.08 to 2.20 Å, Al–Al from 3.07 to 2.57 Å and Al–N from 3.08 to 2.06 Å. Of the host's other atoms, these have drawn apart: Al–N from 1.90 to 3.10 Å. Its largest moments, in μB, are 1.14 on C and 0.25 on N."}}, {"method": "HSE06", "charge": 2, "stable_for_fermi_levels_eV": null, "net_spin_μB": 1, "structure": "One C lies 0.91 Å from a 4-fold site of N, with 1 N at 1.53 Å, 2 Al at 1.96 to 1.98 Å and 1 Y at 2.33 Å. One Y lies on a 4-fold site of Al, with 4 N at 2.14 to 2.97 Å and 1 C at 2.33 Å. Those two atoms are 2.33 Å apart. Of the host's other atoms, these have drawn together: Al–N from 3.08 to 2.30 Å. Of the host's other atoms, these have drawn apart: Al–N from 1.90 to 3.17 Å. Its largest moments, in μB, are 0.64 on C and 0.10 on N.", "energy_eV": {"HSE06": -3175.572}, "of_which_Kumagai_Oba_correction_eV": 1.052}, {"method": "HSE06", "charge": 1, "stable_for_fermi_levels_eV": null, "net_spin_μB": 0, "structure": "One C lies 0.56 Å from a 4-fold site of N, with 3 Al at 1.95 to 2.04 Å and 1 Y at 2.22 Å. One Y lies on a 4-fold site of Al, with 4 N at 2.14 to 2.82 Å and 1 C at 2.22 Å. Those two atoms are 2.22 Å apart.", "energy_eV": {"HSE06": -3174.947}, "of_which_Kumagai_Oba_correction_eV": 0.34}, {"method": "HSE06", "charge": 0, "stable_for_fermi_levels_eV": [0.63, 2.48], "net_spin_μB": 1, "structure": "One C lies 0.31 Å from a 4-fold site of N, with 3 Al at 1.94 Å and 1 Y at 2.22 Å. One Y lies on a 4-fold site of Al, with 4 N at 2.16 to 2.98 Å and 1 C at 2.22 Å. Those two atoms are 2.22 Å apart. Its largest moments, in μB, are 0.69 on C and 0.11 on Y.", "energy_eV": {"HSE06": -3174.396}, "of_which_Kumagai_Oba_correction_eV": 0, "nearest_atoms": ["C 0.00 0.00 1.11", "Y 0.00 0.00 -1.11", "Al 1.65 0.96 1.44", "Al -1.65 0.96 1.44", "Al 0.00 -1.91 1.44", "N -1.77 1.03 -1.77", "N 1.78 1.03 -1.77", "N 0.00 -2.06 -1.77"], "next_state_found": {"method": "HSE06", "higher_by_eV": {"HSE06": 0.1}, "net_spin_μB": 1, "structure": "One C lies 0.38 Å from a 4-fold site of N, with 3 Al at 1.92 to 1.95 Å and 1 Y at 2.17 Å. One Y lies on a 4-fold site of Al, with 4 N at 2.15 to 2.92 Å and 1 C at 2.17 Å. Those two atoms are 2.17 Å apart. Its largest moments, in μB, are 0.71 on C and 0.12 on Y."}}, {"method": "HSE06", "charge": -1, "stable_for_fermi_levels_eV": [2.48, 5.6], "net_spin_μB": 0, "structure": "One C lies on a 4-fold site of N, with 3 Al at 1.88 Å and 1 Y at 2.21 Å. One Y lies on a 4-fold site of Al, with 4 N at 2.17 to 2.95 Å and 1 C at 2.21 Å. Those two atoms are 2.21 Å apart.", "energy_eV": {"HSE06": -3171.913}, "of_which_Kumagai_Oba_correction_eV": 0.065, "nearest_atoms": ["C 0.00 0.00 1.11", "Y 0.00 0.00 -1.11", "Al -1.60 0.93 1.48", "Al 1.60 0.93 1.48", "Al 0.00 -1.85 1.48", "N -1.79 1.04 -1.74", "N 1.80 1.04 -1.74", "N 0.00 -2.08 -1.74", "Al 0.00 0.00 3.73"], "next_state_found": {"method": "HSE06", "higher_by_eV": {"HSE06": 0.24}, "net_spin_μB": 0, "structure": "One C lies on a 4-fold site of N, with 3 Al at 1.87 to 1.89 Å and 1 Y at 2.14 Å. One Y lies on a 4-fold site of Al, with 1 C at 2.14 Å and 4 N at 2.17 to 3.02 Å. Those two atoms are 2.14 Å apart."}}, {"method": "HSE06", "charge": -2, "stable_for_fermi_levels_eV": null, "net_spin_μB": 1, "structure": "One Y lies on a 4-fold site of Al, with 4 N at 2.18 to 2.92 Å and 1 C at 2.25 Å. One C lies on a 4-fold site of N, with 3 Al at 1.88 Å and 1 Y at 2.25 Å. Those two atoms are 2.25 Å apart. Its largest moments, in μB, are 0.12 on Y.", "energy_eV": {"HSE06": -3165.555}, "of_which_Kumagai_Oba_correction_eV": 0.485}], "search": {"charges_tried": [-3, -2, -1, 0, 1, 2, 3, 4, 5, 6, 7], "r2SCAN_relaxations_in_the_small_cell": 651, "r2SCAN_relaxations_in_the_main_cell": 88, "HSE06_relaxations": 47}, "host_crystal": {"lattice": "relaxed in r²SCAN", "primitive_cell_Å": ["3.1066 0.0000 0.0000", "-1.5533 2.6904 0.0000", "0.0000 0.0000 4.9785"], "atoms_Å": ["Al 0.0000 1.7936 0.0010", "Al 1.5533 0.8968 2.4902", "N 0.0000 1.7936 1.9008", "N 1.5533 0.8968 4.3900"], "static_permittivity_in_r2SCAN_xx_yy_zz": [7.7, 7.7, 9.1], "supercells": {"small": {"atoms": 72, "nearest_image_Å": 9.6}, "main": {"atoms": 160, "nearest_image_Å": 12.4, "matrix": [[-4, 0, 0], [1, -2, 2], [2, 5, 0]], "k_point": [0.188, 0.145, 0.25]}, "large": {"atoms": 320, "nearest_image_Å": 15.9}}}, "notes_on_the_results": {"notes_with_values_in_HSE06_unless_they_name_another_method": ["C_N–Y_Al(+4) has a charge correction of 3.4 eV, so its energy is less sure.", "C_N–Y_Al(+4) fits a point charge poorly, so its correction may be off by 0.2 eV, by a rough estimate.", "C_N(+5) has a charge correction of 4.5 eV, so its energy is less sure.", "C_N(+5) fits a point charge poorly, so its correction may be off by 0.3 eV, by a rough estimate.", "C_N(+4) has a charge correction of 2.9 eV, so its energy is less sure.", "C_N(+4) fits a point charge poorly, so its correction may be off by 0.2 eV, by a rough estimate."]}, "run_times": ["search of many r²SCAN relaxations, four at a time, in the small cell, 14 runs (72 atoms): 343 to 1,626 s each on 16 vCPUs (AMD EPYC).", "r²SCAN relaxation, in the main cell, 95 runs: 26 to 183 s each on 8 vCPUs (AMD EPYC, Intel Xeon).", "HSE06 band edges, in the primitive cell (4 atoms): 8 s on 32 vCPUs (AMD EPYC).", "r²SCAN band edges, in the primitive cell, 2 runs (4 atoms): 6 to 10 s each on 32 vCPUs (AMD EPYC).", "HSE06 relaxation, in the main cell, 48 runs: 5 to 18 s each on one H100.", "r²SCAN relaxation, in the large cell: 29 s on 32 vCPUs (AMD EPYC).", "r²SCAN relaxation, in the large cell, 6 runs: 5 to 8 s each on one H100.", "PBE0 relaxation, in the main cell, 7 runs: 4 to 6 s each on one H100.", "PBE0 band edges, in the primitive cell (4 atoms): 9 s on 32 vCPUs (AMD EPYC)."]}